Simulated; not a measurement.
{"formula": "MgGeP2", "space_group": "I-42d", "property": "surface energy and band edges", "of": {"face": "(1 0 1)", "terminations": ["half a plane of P, with Mg at 0.63 Å beneath it as cut", "half a plane of P, with Mg at 0.63 Å beneath it as cut"]}, "method": {"name": "r²SCAN on a slab, with HSE06 for the band edges that are marked so", "program": "dft", "known_error": "In our tests on ten faces, ionisation energies were on average 0.4 eV off in HSE06 and 0.8 in r²SCAN, and up to 1.1 and 1.7 too low (MgO), and seven faces' affinities 0.3 and 0.4 eV off on average, and up to 0.9 and 1.2; the surface energy is untested."}, "notes": ["The band edges are the crystal's own, and leave out the face's states in the gap, which either side may hold.", "The cut leaves half of one plane on each side, and a face that ends in a whole plane can have very different values.", "The cut breaks 8.6 Mg–P (2.54 Å) and 2.9 Ge–P (2.33 Å) bonds per nm², for the two new faces together.", "The slab's two sides end in the same planes, but their atoms may lie differently, so its energy and stress are their means, and any pair of numbers has one for each.", "The slab is bare and stoichiometric. A learned potential (PET-OMat) chose its cut and starting positions, from which r²SCAN relaxed it, with its middle held. A reconstruction may have been missed.", "The remaining notes are on the crystal's structure and ground state.", "The gap in r²SCAN is typically 20 to 30% too narrow, by our tests."], "caution": "Some of these results are doubtful; see the notes after them.", "values": {"mean_surface_energy_J_per_m2": 0.93, "ionisation_energy_eV": [4.91, 5.01], "electron_affinity_eV": [3.18, 3.28], "ionisation_energy_hse06_eV": [5.16, 5.26], "electron_affinity_hse06_eV": [3.05, 3.16], "empty_surface_states_below_conduction_bottom_eV": 0.57, "mean_tensile_surface_stress_averaged_over_directions_N_per_m": 2.5, "outer_atoms_move_out_from_slab_middle_A": [{"P": -0.34}, {"P": -0.36}]}, "structure": {"cell": {"a": 5.766, "c": 10.611}, "sites": [["Mg", "4a", 0, 0, 0], ["Ge", "4b", 0, 0, 0.5], ["P", "8d", 0.2805, 0.25, 0.125]], "relaxed_in": "r²SCAN", "starting_structure": "a calculated one from the Materials Project", "slab": {"atoms": 64, "thickness_A": 20.3, "surface_cell": {"a": 6.69, "b": 10.55, "gamma": 99.4}}}, "ground_state": {"method": "r²SCAN", "program": "dft", "energy_above_hull_meV_per_atom": 4, "magnetic_order": "none"}, "notes_on_the_results": {"notes": ["Relaxing forms new P–P bonds of 2.27 Å.", "It moves P atoms by up to 1.2 Å, so the values are of a face that has rearranged, and may no longer end as it was cut.", "Another cut of this face gives 0.97 J/m²."]}, "run_times": {"this_property": ["The learned potential PET-OMat, first guess at the structure, which DFT may not use (8 atoms): 12 s on 4 vCPUs (AMD EPYC).", "The learned potential PET-OMat, screening and relaxations of candidate slabs, 3 runs (at most 128 atoms): from 49 s (1 face) to 3.5 min (13 faces) on 16 vCPUs, summing to 5.6 min.", "r²SCAN relaxation in a fixed cell, 8 runs (cell with vacuum): from 33 s (24 atoms, 9 k-points, 3 steps) to 7.8 min (64 atoms, 6 k-points, 8 steps) on 16 vCPUs, summing to 27 min.", "r²SCAN single point, 10 runs: from 4 s (8 atoms, 54 k-points) to 51 s (8 atoms, 1,170 k-points) on 4 vCPUs (AMD EPYC), summing to 3.2 min.", "r²SCAN single point, 17 runs: from 15 s (16 atoms, 105 k-points) to 12 min (64 atoms, 54 k-points, cell with vacuum) on 16 vCPUs, summing to 29 min.", "r²SCAN single point with band energies, 4 runs (cell with vacuum): from 96 s (40 atoms, 9 k-points, bands at 20 k-points) to 7.5 min (64 atoms, 15 k-points, bands at 18 k-points) on 16 vCPUs, summing to 17 min.", "r²SCAN single point with band energies (8 atoms, 75 k-points, bands at 1 k-point): 3 s on 4 vCPUs (AMD EPYC).", "HSE06 single point with band energies (8 atoms, 75 k-points, bands at 3 k-points): 31 s on 16 vCPUs (AMD EPYC).", "HSE06 single point, 4 runs (cell with vacuum): from 77 s (24 atoms, 4 k-points) to 21 min (48 atoms, 3 k-points) on 16 vCPUs, summing to 49 min.", "Together these used 35 vCPU-hours.", "These runs were for 6 cuts of its faces together."]}}